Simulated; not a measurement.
{"film": "amorphous InGaZnO₄ of low density (5.24 g/cm³)", "defect": "an oxygen vacancy", "method": "Plane-wave PAW DFT in VASP 6.6.1, with the potentials In_d, Ga_d_GW, Zn, O and H, at 450 eV, in a periodic amorphous cell of about 72 metal atoms, made self-consistent at the one k-point (¼, ¼, ¼). Each run begins with a rough one in PBEsol, which in a charged cell gives a BRMIX warning, as it starts from neutral atoms. Every run is a single point at a structure that r²SCAN relaxed in our DFT code, in a cell that a learned potential had quenched. A defect's structure is a minimum from a search about one site. It needn't be the lowest there, nor its charge the stable one. The cell has one defect for about 100 O, and a uniform background cancels any charge. Its O are matched to the perfect film's by the least movement, which also names any vacant site, and a distance from the defect is from the nearest of that site and its H. The O K edge is the absorption of X-rays by one O's 1s electron, in the dipole approximation, as the mean of three polarisations. The cell is made self-consistent, without spin, with a whole 1s electron or half of one taken from that O and from the cell, in the meta-GGA r²SCAN or LAK. With that density held, the empty levels are found at four special k-points. A line's energy is its level, plus the cost in total energy of the whole hole in the same functional, plus one constant for each method, which puts crystalline ZnO's highest peak at 537.6 eV, the median of seven published spectra, which span 1.1 eV. Lines are Gaussians, 1 eV wide at half height, and there are no vibrations or excitations of a second electron. Everything is for 528 to 548 eV. The edge is where the cross-section first reaches 0.25 Mb, the mean energy is weighted by it, and a peak is a maximum that stands out by 3% of the highest. An initial-state shift is the depth of r²SCAN's 1s level with no hole, less the mean in the perfect cell. For that, the levels of the half of the atoms that lie furthest from the defect are aligned with the perfect cell's. The O is the hydroxyl's, or at a vacancy the one within 4 Å whose level the vacancy changes most, up or down. It's compared with the O at the same site of the perfect film. A film's spectrum would be the mean over all its O. The initial-state shifts aren't corrected for the charged defect's periodic images or background. In, Ga and Zn count as bonded to O within 2.65, 2.35 and 2.5 Å, and to H within 2.45, 2.2 and 2.25, and H to O within 1.3.", "film's_making": "The film is modelled by 8 cubic, periodic and stoichiometric cells of 168 atoms, with no surface and no hydrogen of their own. A learned potential cooled each from a melt, at 10 K/ps from 1,900 to 700 K, in a swollen box that it then released, which left it less dense, with wider voids. r²SCAN relaxed the cells to zero pressure, though a cube keeps a shear stress of about 1 GPa, and aged them: it put a vacancy (neutral, and +2) or a proton at each O, or a hydride beside each metal atom, relaxed, undid that and relaxed again, and kept any form that was over 0.04 eV lower with no O–O or metal–metal bond. A wider search can still find lower ones. A sputtered or ALD film isn't made so, and its structure may differ.", "known_errors": "At three sites in r²SCAN with a whole hole, a 3×3×3 mesh in place of the four k-points changed the cross-section by 1% on average, and moved the edge and peaks by at most 0.1 eV, though a faint peak can come or go. No larger cell was tried, and no second code has repeated a spectrum.", "lab_check": "Six measured peaks of crystalline β-Ga₂O₃, In₂O₃ and Mg(OH)₂ were compared with our nearest ones. On the scale that we had fixed beforehand, from the highest peaks of ZnO and MgO, r²SCAN's with a whole hole were 1.0 eV off on average, or 30% of the peaks' spacing, which misses our bar of 15%. That matched different peaks of MgO, so after seeing the spectra we set the scale here on ZnO alone. On it the miss is 0.5 eV (15%) with a whole hole in either functional, which is no fresh test. Half a hole does as well on the oxides, but gives no separate first peak in the hydroxide. The heights weren't checked, and we found no measured spectrum of a film like these or of a defect.", "series": "O K edges: oxygen vacancies in amorphous InGaZnO₄ of low density (5.24 g/cm³)", "cell": {"name": "cell 3, site 144", "atoms_with_no_defect": "In24 Ga24 Zn24 O96", "side_Å": 13.47, "film's_density_g/cm³": 5.24}, "charge": "+2", "metals_about_the_vacant_site_in_the_perfect_film": "In2Zn2", "atoms_within_4_Å_of_the_defect_or_described_below,_by_their_numbers_in_this_cell,_xyz_in_Å": "the vacant site: 0.00 0.00 0.00; Zn 59: 0.73 2.13 0.21; O 162: 2.45 1.01 -0.02; O 131: -0.41 2.29 -1.28; O 96: 0.29 1.55 2.29; O 119: -2.93 0.52 0.25; Zn 54: -0.08 1.20 -2.82; In 20: 0.46 -0.53 3.04; In 19: 2.95 -1.11 0.04; O 147: 1.91 -1.77 1.84; O 114: -1.36 -1.44 3.01; O 103: 2.75 -1.09 -2.06", "O": "atom 119", "is": "the most changed O within 4 Å", "neighbours_(and_how_many_O_each_metal_has)": "Ga at 1.79 Å (4 O), Ga at 1.79 Å (4 O)", "from_the_defect_Å": 2.98, "in_the_perfect_film": "Ga at 1.83 Å (4 O), Ga at 1.86 Å (5 O), Zn at 1.95 Å (3 O)", "moved_from_there_Å": 0.27, "initial-state_shift_in_r²SCAN_eV": -0.71, "of_which_the_change_from_the_perfect_film_eV": -0.94, "absorption_in_the_perfect_film": {"cross-section_in_Mb_at_every_0.5_eV_from_528_eV": {"r²SCAN, whole hole": "0.00 0.00 0.00 0.00 0.00 0.00 0.01 0.03 0.11 0.26 0.43 0.57 0.66 0.74 0.86 0.94 1.02 1.16 1.20 1.02 0.82 0.76 0.74 0.72 0.66 0.55 0.46 0.45 0.46 0.43 0.40 0.38 0.38 0.39 0.38 0.39 0.38 0.34 0.32 0.31 0.30", "r²SCAN, half a hole": "0.00 0.00 0.00 0.00 0.00 0.01 0.03 0.07 0.15 0.24 0.35 0.46 0.52 0.59 0.69 0.77 0.98 1.25 1.31 1.15 0.99 0.96 1.02 1.05 0.93 0.74 0.66 0.66 0.61 0.55 0.52 0.50 0.50 0.49 0.49 0.47 0.42 0.40 0.38 0.37 0.37", "LAK, whole hole": "0.00 0.00 0.00 0.00 0.00 0.00 0.01 0.05 0.14 0.30 0.44 0.55 0.62 0.72 0.87 0.96 1.06 1.17 1.10 0.90 0.76 0.72 0.71 0.70 0.63 0.52 0.45 0.44 0.44 0.42 0.40 0.38 0.38 0.38 0.38 0.40 0.37 0.34 0.32 0.30 0.31"}, "peaks_in_eV_(and_Mb)": {"r²SCAN, whole hole": "536.8 (1.21)", "r²SCAN, half a hole": "536.8 (1.32), 539.4 (1.05)", "LAK, whole hole": "536.6 (1.17)"}, "edge_eV": {"r²SCAN, whole hole": 532.46, "r²SCAN, half a hole": 532.55, "LAK, whole hole": 532.35}, "mean_energy_eV": {"r²SCAN, whole hole": 538.89, "r²SCAN, half a hole": 539.37, "LAK, whole hole": 538.86}}, "absorption_with_the_defect": {"cross-section_in_Mb_at_every_0.5_eV_from_528_eV": {"r²SCAN, whole hole": "0.00 0.00 0.00 0.00 0.01 0.05 0.13 0.26 0.39 0.48 0.61 0.82 0.90 0.95 1.03 0.93 0.78 0.77 0.82 0.79 0.65 0.53 0.45 0.39 0.38 0.42 0.45 0.43 0.41 0.42 0.47 0.46 0.39 0.33 0.32 0.33 0.35 0.36 0.37 0.37 0.37", "r²SCAN, half a hole": "0.00 0.00 0.00 0.01 0.03 0.07 0.12 0.22 0.31 0.39 0.50 0.61 0.71 0.90 1.06 1.04 0.95 0.97 1.05 1.04 0.94 0.80 0.64 0.53 0.52 0.56 0.56 0.52 0.51 0.56 0.59 0.55 0.47 0.42 0.40 0.39 0.39 0.40 0.41 0.41 0.40", "LAK, whole hole": "0.00 0.00 0.00 0.00 0.02 0.06 0.15 0.28 0.39 0.49 0.66 0.82 0.89 0.97 1.02 0.91 0.77 0.76 0.79 0.71 0.57 0.49 0.42 0.38 0.40 0.43 0.43 0.41 0.40 0.41 0.44 0.42 0.36 0.32 0.32 0.34 0.36 0.36 0.36 0.35 0.35"}, "peaks_in_eV_(and_Mb)": {"r²SCAN, whole hole": "535.0 (1.03), 537.1 (0.83), 541.0 (0.45), 543.2 (0.47)", "r²SCAN, half a hole": "535.1 (1.08), 537.2 (1.06), 540.7 (0.57), 543.0 (0.59)", "LAK, whole hole": "534.9 (1.02), 536.9 (0.79), 540.8 (0.43), 543.1 (0.44)"}, "edge_eV": {"r²SCAN, whole hole": 531.47, "r²SCAN, half a hole": 531.66, "LAK, whole hole": 531.41}, "mean_energy_eV": {"r²SCAN, whole hole": 538.4, "r²SCAN, half a hole": 538.81, "LAK, whole hole": 538.32}}, "change_from_the_perfect_film_eV": {"edge": {"r²SCAN, whole hole": -0.98, "r²SCAN, half a hole": -0.9, "LAK, whole hole": -0.94}, "mean energy": {"r²SCAN, whole hole": -0.49, "r²SCAN, half a hole": -0.57, "LAK, whole hole": -0.54}}, "run_times": ["r²SCAN ground state, with core levels and field gradients, in VASP, 2 runs (167 to 168 atoms): 737 to 925 s each on 16 vCPUs (Intel Xeon).", "r²SCAN single point with a core hole, and its absorption at that density, in VASP, 2 runs (167 to 168 atoms): 1,698 to 2,466 s each on 16 vCPUs (Intel Xeon).", "r²SCAN single point with half a core hole, and its absorption at that density, in VASP, 2 runs (167 to 168 atoms): 1,652 to 3,045 s each on 16 vCPUs (AMD EPYC).", "LAK single point with a core hole, and its absorption at that density, in VASP, 2 runs (167 to 168 atoms): 2,750 to 2,978 s each on 16 vCPUs (AMD EPYC).", "LAK ground state, with core levels and field gradients, in VASP, 2 runs (167 to 168 atoms): 794 to 799 s each on 16 vCPUs (AMD EPYC, Intel Xeon)."]}